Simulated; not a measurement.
{"formula": "C14H16N2S4", "space_group": "C2/c", "property": "orbital make-up of the electronic states", "method": {"name": "r²SCAN+rVV10, with Löwdin's projections of the states", "program": "our DFT code", "known_error": "In our tests on 61 crystals, our DFT code and VASP agreed within 0.05 eV on a centre and 1 point on a share nine times in ten, but another choice of orbitals often changes a share by 10 to 60% of itself, and typically moves a centre by 0.1 eV, or by 0.3 for an early metal's d and 0.7 for a metal's p."}, "notes": ["Our DFT code projects the states on free atoms' orbitals, made orthogonal by Löwdin's method, and our own script averages over energy, so counts and shares are approximate.", "A shell's centre is the mean energy of the middle 80% of its filled states, over all its element's atoms, and its marks are the means around their 10% and 90% points. Its count includes its share of the bonds, so a formally empty shell has one too.", "Energies are from the valence-band top, and states are counted down to −12 eV. A shell may have gaps between its marks, so its centre is a mean and needn't be a level. Weight in a distant band can pull a mark far out, and the centre too.", "The shares of the highest filled and the lowest empty state are means over any states that are degenerate with them. Those within 0.3 eV can differ, since a flatter band nearby can outweigh that state.", "The rest of the states lies in shells that aren't named, such as most elements' outer s, or in no orbital, as between the atoms.", "The remaining notes are on the crystal's structure and ground state.", "In a crystal of molecules, the gap in r²SCAN+rVV10 was typically 35 to 45% narrower than by G₀W₀ in our tests."], "caution": "Some of these results are doubtful; see the notes after them.", "values": {"filled_shells": {"C 2p": {"electrons_per_atom": 2.9, "centre_eV": -5.2, "lower_mark_eV": -9.3, "upper_mark_eV": -1.9}, "H 1s": {"electrons_per_atom": 0.7, "centre_eV": -5.79, "lower_mark_eV": -10.4, "upper_mark_eV": -2.7}, "N 2p": {"electrons_per_atom": 3.6, "centre_eV": -3.3, "lower_mark_eV": -8.3, "upper_mark_eV": -0.4}, "S 3p": {"electrons_per_atom": 3.9, "centre_eV": -2.78, "lower_mark_eV": -7.1, "upper_mark_eV": -0.4}}, "shares_within_0.3_eV_of_the_valence_band_top_percent": {"S 3p": 59, "N 2p": 25, "H 1s": 8, "C 2p": 6, "the rest": 1}, "shares_within_0.3_eV_of_the_conduction_band_bottom_percent": {"C 2p": 70, "S 3p": 14, "H 1s": 3, "N 2p": 2, "the rest": 12}, "shares_of_the_highest_filled_state_percent": {"S 3p": 63, "N 2p": 22, "H 1s": 8, "C 2p": 6, "the rest": 1}, "shares_of_the_lowest_empty_state_percent": {"C 2p": 70, "S 3p": 12, "N 2p": 3, "H 1s": 3, "the rest": 12}}, "structure": {"cell": {"a": 23.525, "b": 7.171, "c": 8.716, "beta": 94.15}, "sites": [["C", "4e", 0, 0.0552, 0.25], ["C", "4e", 0, 0.6675, 0.25], ["C", "8f", 0.0384, 0.2354, 0.8486], ["C", "8f", 0.039, 0.041, 0.8487], ["C", "8f", 0.0809, 0.0622, 0.4549], ["C", "8f", 0.1326, 0.4912, 0.6412], ["C", "8f", 0.1551, 0.2432, 0.2713], ["C", "8f", 0.1865, 0.4535, 0.064], ["H", "4e", 0, 0.2063, 0.25], ["H", "4e", 0, 0.5164, 0.25], ["H", "8f", 0.0684, 0.3106, 0.9263], ["H", "8f", 0.0693, 0.2082, 0.4651], ["H", "8f", 0.0843, -0.0009, 0.5691], ["H", "8f", 0.0986, 0.4542, 0.5548], ["H", "8f", 0.1404, 0.3681, 0.7147], ["H", "8f", 0.177, 0.3841, 0.9537], ["H", "8f", 0.2148, 0.4291, 0.5466], ["N", "8f", 0.114, 0.6453, 0.7355], ["S", "8f", 0.1538, 0.0537, 0.396], ["S", "8f", 0.222, 0.2859, 0.1953]], "relaxed_in": "r²SCAN+rVV10", "starting_structure": "a measured one from the Crystallography Open Database"}, "ground_state": {"method": "r²SCAN+rVV10", "program": "our DFT code", "energy_above_hull_meV_per_atom": 184, "magnetic_order": "none"}, "notes_on_the_results": {"notes": ["What a shell has below the lowest energy that is counted, as in the 2s bands of N, O and F, is left out, so its count can be short. That limit may run through a band here, so the marks and centres of H 1s may depend on it.", "The remaining notes are on the crystal's structure and ground state.", "Its volume ends 8% smaller than in the measured structure from which it began. The calculation leaves out thermal and zero-point expansion."]}, "run_times": {"this_property": ["Our DFT code, r²SCAN+rVV10 single point with density of states (72 atoms, 48 k-points, 448-point k-mesh for the density of states): 2.2 min on 16 vCPUs (AMD EPYC)."]}}